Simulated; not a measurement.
{"material": "amorphous SiO₂/largely crystalline HfO₂ with an oxide layer of 50% Ba and 50% Ta", "family": "dipole layers between amorphous silica and largely crystalline hafnia", "design": {"dopant": "Ta", "codopant": "Ba", "share": 50}, "added_cations_1e14_per_cm2": {"Ba": 3.63, "Ta": 3.63}, "method": "Learned potentials made this structure. NEP89 quenched the two films, and PET-MAD relaxed them, and then, with every mass set to 25 u, melted the middle of the stack at 5000 K, held it at 3200 K for 4.5 ps, cooled it to 1400 K in 9 ps and then to 100 K, and relaxed it. r²SCAN at 500 eV (PAW, Γ point, dipole correction) then relaxed it for up to 12 steps, towards 0.12 eV/Å. Atoms tagged 0 stayed where the potentials put them, and those tagged 2 moved as one body. The undoped stacks' and crystalline oxides' values were calculated beforehand in the DFT code, with the same PAW files. A threshold shift is the vacuum step of a blank, which is the same stack with a layer of HfO₂, less this stack's.", "check_against_measurements": "This method missed its check: for six elements, differences between mean shifts were 0.32 V off, where 0.25 was allowed and predicting no change gives 0.44. That supports a large change's direction, and not its size. The other quantities are unchecked. No measured shift was compared for Ba.", "limits": "There is no silicon channel, gate metal or fixed charge, and the layer was put at the interface by hand. The potentials have no explicit long-range electrostatics. PET-MAD's energies favour large dipoles more than r²SCAN's do, so it probably exaggerates differences between layers. The slab's free faces can set its gap. The melt's height is fixed by an assumed volume for each oxide, which the added thickness mostly repeats.", "note": "This is one small glass. Its step scatters from glass to glass by 0.6 to 1.2 V, depending on the layer, so only the mean of many is a prediction. A state's shares are as the DFT code divides it among the atoms, and another division would give other shares.", "zero_of_the_shifts": "The blank only adds HfO₂ to HfO₂, which should shift nothing, yet its vacuum step lies 0.26 ± 0.05 V from that of the stack with no layer, for an unknown cause. So the zero of these shifts is unsure by about that much, and those from the blank were mostly more negative than the measured ones.", "threshold_shift_of_all_cells_V": {"mean": -0.731, "standard_error": 0.082, "cells": 128, "mean_from_the_stack_with_no_layer": -0.466}, "r2SCAN": {"vacuum_step_hafnia_less_silica_eV": 1.056, "slab_gap_eV": 2.584, "highest_filled_state_shares": {"O": 0.95, "Si": 0.0, "Hf": 0.05, "Ta": 0.0, "Ba": 0.0}, "lowest_empty_state_shares": {"O": 0.62, "Si": 0.32, "Hf": 0.0, "Ta": 0.03, "Ba": 0.02}, "threshold_shift_V": -2.549, "largest_force_left_eV_per_angstrom": 0.111, "dopants": {"Ba": {"effective_coordination_number": 5.04, "oxygen_bond_angstrom": 2.648, "share_of_its_oxygens_on_Si": 0.05, "share_of_its_oxygens_on_Hf": 0.63}, "Ta": {"effective_coordination_number": 4.07, "oxygen_bond_angstrom": 1.883, "share_of_its_oxygens_on_Si": 0.25, "share_of_its_oxygens_on_Hf": 0.31}}, "Si_O_Si_bridges": 46, "oxygens_on_one_Si": 4, "O_O_bonds": 0}, "HSE06_on_that_structure": {"vacuum_step_hafnia_less_silica_eV": 1.067, "slab_gap_eV": 3.521}, "structure_from_the_learned_potentials": {"cell_angstrom": [10.5, 10.5, 30.0], "elements": "O Si Si O O Si Si O O Si O O Si O O O O O Si O O O O O O O O O Si O O Si O O O Si Si O O O Si O O O Si O O Si O O Si Si Si O Si O O O O Si O O Si Si Si O Si Si O O O O Hf Hf O Hf Hf O O O Hf Hf O O O O O O O O O O Hf O O O Hf Hf Hf O O O O O O Hf O Hf O O O O O O O O O Hf Hf Hf O O O Hf O O O Hf O O Hf Hf Hf O O Hf O O Hf O O Hf O Hf Ta Ta Ba O O O Ba Ba O O O O O O O O O O Ta O Ta Ba", "tags": "1000101111101001001100001010101011101111000010000101110001101010001001101211121122121222121222211212211122211212112222212111111212112122221111221111111111111111111111", "positions_angstrom": [[10.226, 0.046, 10.112], [2.773, 7.508, 6.218], [5.548, 6.995, 7.022], [3.584, 1.217, 7.963], [2.156, 1.773, 9.947], [3.217, 6.475, 8.728], [0.105, 4.808, 10.702], [3.112, 1.509, 12.306], [4.035, 0.016, 10.382], [4.108, 0.166, 12.015], [8.393, 2.487, 9.325], [2.497, 7.604, 7.817], [1.769, 2.111, 11.474], [8.548, 8.969, 6.06], [0.393, 4.509, 6.796], [8.709, 7.565, 11.447], [6.854, 7.806, 7.534], [10.115, 5.268, 9.16], [3.68, 1.355, 9.531], [3.549, 9.317, 12.714], [9.142, 8.653, 8.63], [6.147, 5.694, 6.26], [2.276, 0.732, 5.83], [8.913, 0.657, 7.597], [1.235, 3.7, 11.27], [10.33, 0.14, 5.453], [0.499, 1.314, 12.181], [8.212, 4.478, 7.504], [10.129, 10.48, 11.742], [4.796, 1.503, 5.68], [9.24, 4.097, 11.28], [2.027, 4.667, 6.75], [3.161, 6.968, 10.257], [8.576, 0.143, 12.208], [4.816, 2.434, 9.999], [0.05, 9.358, 9.051], [5.357, 3.935, 9.713], [4.629, 10.41, 15.204], [5.777, 0.299, 12.304], [0.171, 9.027, 12.274], [6.69, 4.342, 6.961], [7.545, 0.778, 5.337], [4.416, 7.71, 6.066], [2.776, 3.269, 6.34], [7.19, 0.72, 11.566], [5.593, 3.934, 8.103], [2.401, 5.958, 5.782], [9.656, 5.201, 7.612], [9.346, 6.672, 7.001], [7.414, 2.331, 11.79], [8.824, 0.057, 6.065], [4.322, 6.379, 11.243], [10.336, 7.697, 11.326], [0.614, 8.13, 9.959], [1.202, 10.078, 6.158], [2.55, 5.073, 8.238], [4.798, 6.534, 8.382], [0.389, 6.161, 11.573], [4.388, 4.868, 10.606], [6.364, 1.635, 6.094], [6.81, 4.35, 10.31], [6.475, 1.238, 7.676], [7.981, 3.328, 10.635], [3.366, 1.736, 6.447], [7.773, 1.135, 8.659], [0.888, 9.844, 7.748], [3.842, 7.938, 13.592], [8.456, 7.984, 7.326], [6.737, 3.186, 5.849], [3.667, 6.551, 12.711], [7.228, 0.323, 9.98], [1.851, 8.677, 5.564], [4.513, 3.244, 20.585], [4.569, 2.21, 24.238], [9.821, 2.063, 20.74], [8.072, 3.23, 20.458], [1.139, 8.546, 20.535], [2.818, 1.061, 24.662], [0.825, 9.712, 18.901], [0.757, 1.906, 18.634], [2.816, 10.127, 23.134], [6.321, 10.126, 23.132], [8.187, 7.034, 18.969], [4.568, 3.462, 22.656], [2.903, 2.146, 20.305], [6.321, 8.753, 24.602], [9.819, 8.752, 24.614], [8.08, 8.714, 22.651], [6.386, 9.922, 21.007], [2.816, 6.314, 24.663], [8.291, 1.802, 18.626], [4.569, 0.738, 22.847], [9.816, 4.872, 23.138], [8.068, 5.99, 22.843], [6.32, 1.061, 24.661], [4.757, 9.917, 18.972], [8.057, 8.446, 20.553], [4.568, 7.46, 24.234], [2.851, 5.945, 19.337], [1.06, 8.714, 22.651], [8.071, 3.464, 22.654], [2.748, 7.653, 14.756], [4.51, 7.067, 19.031], [4.5, 4.46, 19.017], [1.068, 0.741, 22.845], [2.815, 4.873, 23.141], [4.567, 5.988, 22.848], [1.134, 3.091, 20.467], [6.371, 4.582, 20.96], [6.32, 3.502, 24.609], [6.226, 2.1, 20.316], [8.071, 0.741, 22.842], [6.323, 7.419, 20.689], [9.834, 9.888, 21.037], [1.067, 3.463, 22.658], [2.814, 8.753, 24.602], [6.318, 6.312, 24.661], [8.071, 2.208, 24.236], [6.318, 4.874, 23.138], [6.28, 5.909, 19.191], [4.57, 8.713, 22.651], [2.733, 4.62, 20.972], [2.835, 7.339, 20.807], [6.43, 0.449, 19.151], [9.853, 4.581, 21.036], [9.705, 2.394, 16.291], [0.298, 7.49, 16.448], [8.07, 7.46, 24.234], [8.243, 4.536, 19.008], [9.814, 3.5, 24.612], [0.836, 3.279, 17.128], [9.872, 0.519, 19.356], [1.065, 7.461, 24.235], [2.799, 9.787, 21.034], [9.815, 6.308, 24.663], [9.819, 10.122, 23.136], [9.818, 1.057, 24.663], [1.066, 5.989, 22.847], [4.519, 8.579, 20.51], [6.539, 8.884, 16.65], [9.803, 7.366, 20.93], [9.829, 5.927, 19.551], [2.818, 3.503, 24.614], [1.068, 2.207, 24.24], [1.599, 6.471, 15.828], [7.76, 2.021, 16.65], [9.226, 3.631, 13.993], [0.655, 4.853, 15.458], [1.047, 6.953, 19.133], [6.262, 5.745, 17.274], [2.886, 0.222, 17.47], [8.125, 6.912, 16.247], [5.43, 8.002, 13.97], [8.143, 9.824, 19.015], [7.742, 8.662, 13.935], [7.302, 3.51, 15.711], [5.791, 7.063, 11.376], [2.481, 2.62, 16.521], [7.556, 0.691, 15.32], [6.026, 1.629, 17.45], [2.688, 5.849, 17.165], [7.682, 5.863, 13.553], [7.227, 7.368, 12.702], [0.945, 4.446, 18.871], [6.279, 9.686, 15.089], [4.754, 3.986, 16.408]]}, "structure_after_r2SCAN": {"cell_angstrom": [10.5, 10.5, 30.0], "elements": "O Si Si O O Si Si O O Si O O Si O O O O O Si O O O O O O O O O Si O O Si O O O Si Si O O O Si O O O Si O O Si O O Si Si Si O Si O O O O Si O O Si Si Si O Si Si O O O O Hf Hf O Hf Hf O O O Hf Hf O O O O O O O O O O Hf O O O Hf Hf Hf O O O O O O Hf O Hf O O O O O O O O O Hf Hf Hf O O O Hf O O O Hf O O Hf Hf Hf O O Hf O O Hf O O Hf O Hf Ta Ta Ba O O O Ba Ba O O O O O O O O O O Ta O Ta Ba", "tags": "1000101111101001001100001010101011101111000010000101110001101010001001101211121122121222121222211212211122211212112222212111111212112122221111221111111111111111111111", "positions_angstrom": [[10.235, 0.054, 10.092], [2.773, 7.508, 6.218], [5.548, 6.995, 7.022], [3.584, 1.217, 7.963], [2.141, 1.823, 9.93], [3.217, 6.475, 8.728], [0.089, 4.82, 10.715], [3.11, 1.558, 12.284], [4.009, 0.051, 10.381], [4.098, 0.203, 12.022], [8.382, 2.491, 9.317], [2.497, 7.604, 7.817], [1.76, 2.142, 11.467], [8.548, 8.969, 6.06], [0.393, 4.509, 6.796], [8.691, 7.588, 11.409], [6.854, 7.806, 7.534], [10.115, 5.268, 9.16], [3.661, 1.383, 9.537], [3.512, 9.334, 12.638], [9.142, 8.653, 8.63], [6.147, 5.694, 6.26], [2.276, 0.732, 5.83], [8.913, 0.657, 7.597], [1.229, 3.729, 11.277], [10.33, 0.14, 5.453], [0.502, 1.323, 12.147], [8.212, 4.478, 7.504], [10.127, 10.497, 11.729], [4.796, 1.503, 5.68], [9.23, 4.098, 11.274], [2.027, 4.667, 6.75], [3.15, 6.976, 10.245], [8.573, 0.164, 12.157], [4.794, 2.464, 9.99], [0.05, 9.358, 9.051], [5.353, 3.956, 9.72], [4.701, 10.628, 14.918], [5.773, 0.304, 12.256], [0.16, 9.041, 12.255], [6.69, 4.342, 6.961], [7.545, 0.778, 5.337], [4.416, 7.71, 6.066], [2.776, 3.269, 6.34], [7.182, 0.729, 11.54], [5.593, 3.934, 8.103], [2.401, 5.958, 5.782], [9.656, 5.201, 7.612], [9.346, 6.672, 7.001], [7.362, 2.338, 11.752], [8.824, 0.057, 6.065], [4.319, 6.41, 11.24], [10.31, 7.713, 11.316], [0.611, 8.124, 9.946], [1.202, 10.078, 6.158], [2.55, 5.073, 8.238], [4.798, 6.534, 8.382], [0.358, 6.176, 11.58], [4.384, 4.89, 10.608], [6.364, 1.635, 6.094], [6.813, 4.372, 10.289], [6.475, 1.238, 7.676], [7.969, 3.335, 10.634], [3.366, 1.736, 6.447], [7.773, 1.135, 8.659], [0.888, 9.844, 7.748], [3.847, 8.002, 13.554], [8.456, 7.984, 7.326], [6.737, 3.186, 5.849], [3.666, 6.59, 12.702], [7.218, 0.316, 9.954], [1.851, 8.677, 5.564], [4.798, 3.192, 20.505], [4.863, 2.134, 24.16], [10.103, 1.992, 20.639], [8.352, 3.167, 20.395], [1.424, 8.498, 20.47], [3.112, 0.986, 24.584], [1.109, 9.685, 18.836], [0.975, 1.868, 18.499], [3.11, 10.052, 23.057], [6.616, 10.05, 23.055], [8.469, 6.979, 18.914], [4.863, 3.387, 22.579], [3.194, 2.11, 20.086], [6.615, 8.678, 24.525], [10.113, 8.676, 24.537], [8.374, 8.639, 22.574], [6.704, 9.866, 20.913], [3.111, 6.238, 24.586], [8.535, 1.727, 18.506], [4.863, 0.663, 22.77], [10.11, 4.797, 23.061], [8.362, 5.915, 22.766], [6.614, 0.985, 24.584], [5.034, 9.87, 18.928], [8.345, 8.388, 20.49], [4.862, 7.385, 24.157], [3.132, 5.902, 19.29], [1.355, 8.639, 22.574], [8.365, 3.389, 22.577], [2.782, 7.769, 14.732], [4.792, 7.018, 18.98], [4.803, 4.426, 18.935], [1.362, 0.666, 22.768], [3.109, 4.798, 23.064], [4.861, 5.912, 22.771], [1.412, 3.04, 20.392], [6.658, 4.511, 20.875], [6.614, 3.427, 24.532], [6.502, 2.042, 20.231], [8.365, 0.666, 22.765], [6.612, 7.352, 20.625], [10.102, 9.819, 20.942], [1.362, 3.388, 22.581], [3.108, 8.678, 24.525], [6.613, 6.237, 24.584], [8.365, 2.133, 24.159], [6.613, 4.799, 23.061], [6.558, 5.857, 19.145], [4.864, 8.637, 22.574], [3.028, 4.536, 20.894], [3.117, 7.273, 20.76], [6.703, 0.38, 19.08], [10.157, 4.502, 20.948], [9.86, 2.451, 16.168], [0.439, 7.585, 16.529], [8.364, 7.385, 24.157], [8.535, 4.462, 18.937], [10.108, 3.425, 24.535], [1.012, 3.273, 17.064], [10.129, 0.448, 19.264], [1.359, 7.386, 24.158], [3.083, 9.733, 20.938], [10.11, 6.233, 24.586], [10.113, 10.047, 23.059], [10.112, 0.982, 24.586], [1.36, 5.914, 22.77], [4.799, 8.519, 20.447], [6.485, 9.085, 16.564], [10.082, 7.291, 20.869], [10.114, 5.875, 19.49], [3.112, 3.428, 24.536], [1.362, 2.132, 24.163], [1.731, 6.57, 15.88], [7.93, 2.014, 16.572], [9.34, 3.876, 14.071], [0.777, 4.97, 15.494], [1.33, 6.911, 19.086], [6.568, 5.791, 17.208], [3.14, 0.384, 17.59], [8.291, 7.259, 16.339], [5.44, 8.09, 13.893], [8.417, 9.734, 18.894], [7.756, 8.761, 13.851], [7.432, 3.499, 15.645], [5.778, 7.092, 11.327], [2.656, 2.711, 16.39], [7.707, 0.724, 15.186], [6.222, 1.622, 17.389], [2.933, 5.946, 17.111], [7.667, 5.954, 13.577], [7.2, 7.423, 12.694], [1.247, 4.407, 18.797], [6.323, 9.838, 14.97], [4.965, 4.068, 16.339]]}, "run_times": ["melt and quench of 2 cells with the learned potential PET-MAD, 64 runs (166 atoms): 1,967 to 9,373 s each on 4 vCPUs (AMD EPYC, Intel Xeon).", "r²SCAN relaxation, 128 runs (166 atoms): 128 to 1,095 s each on 16 vCPUs (AMD EPYC, Intel Xeon).", "HSE06 single point, 4 runs (166 atoms): 546 to 1,048 s each on 16 vCPUs (AMD EPYC, Intel Xeon)."]}